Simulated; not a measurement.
{"formula": "LiZn4As3", "space_group": "R-3m", "property": "Bader charges", "method": {"name": "r²SCAN, with Bader's analysis of the density", "program": "our DFT code", "known_error": "In our tests on over 100 crystals, our DFT code's and VASP's mean charges of an element differed by 0.01 e in the median, and by about 0.3 e at most, in perchlorates, where our DFT code's match a calculation with all the electrons."}, "notes": ["A Bader charge is not an oxidation state: in a salt it's usually smaller, and in an alloy it also counts how the atoms share the space.", "Our own script averages the atoms' charges, and gives any maximum of the density on a bond between two like atoms of a non-metal or metalloid to those atoms."], "caution": "The crystal's structure or ground state is in some doubt; see the notes after the results.", "values": {"mean_charges_e": {"Li": 0.9, "Zn": 0.58, "As": -1.07}, "mean_basin_volumes_Å3": {"Li": 4.1, "Zn": 15.3, "As": 29.0}}, "structure": {"cell": {"a": 4.112, "c": 31.199}, "sites": [["Li", "3a", 0, 0, 0], ["Zn", "6c", 0, 0, 0.2012], ["Zn", "6c", 0, 0, 0.4036], ["As", "3b", 0, 0, 0.5], ["As", "6c", 0, 0, 0.2797]], "relaxed_in": "r²SCAN", "starting_structure": "a calculated one, made by putting other elements into a structure from the Materials Project or the Crystallography Open Database and relaxing it with the learned potential PET-OMat"}, "ground_state": {"method": "r²SCAN", "program": "our DFT code", "energy_above_hull_meV_per_atom": 29, "magnetic_order": "none"}, "notes_on_the_results": {"notes": ["The remaining notes are on the crystal's structure and ground state.", "In r²SCAN, a gap as narrow as this crystal's is often half the real one, or less."]}, "run_times": {"this_property": ["Our DFT code, r²SCAN single point with Bader charges (8 atoms, 338 k-points): 21 s on 4 vCPUs (Intel Xeon)."]}}